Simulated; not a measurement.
{"property": "core-level binding energies and their shifts (XPS)", "surface": "hydroxylated α-Al₂O₃(0001), with 15.3 bridging OH per nm²", "species": "SiMe3(OEt) (ethoxytrimethylsilane), adsorbed whole. No atom of it is within bonding distance of the surface. It accepts 2 hydrogen bonds.", "structure_from": "r²SCAN+rVV10 in our DFT code relaxed it, after a search with a learned potential. It's the lowest structure found in which the adsorbate stays whole, and its reactions, which may lead lower, weren't searched for. In that functional it lies at -0.82 eV from the clean slab and the free adsorbate.", "series": ["Core levels after adsorption of trimethylsilyl compounds, Me3SiX, on hydroxylated α-Al₂O₃(0001), with 15.3 bridging OH per nm², changing the group X", "Core levels after adsorption of SiMe3(OEt) on hydroxylated crystalline oxides, changing the oxide", "Core levels after adsorption of SiMe3(OEt) on the metals, nitrides and oxides that meet in selective deposition, changing the surface"], "slab": "The slab was cut from the bulk crystal, with 4 Al–O₃–Al layers, of which the lowest is held. Each outer Al was replaced by three H. Its back is bare and relaxed. Here its cell has 49 Al, 85 O, 35 H, Si and 5 C in all, on 1.37 nm², which makes 0.73 of the added species per nm².", "definition": "A binding energy is the energy that takes one electron out of that atom's core shell, with the other electrons relaxed and the nuclei held, as in the main line of an X-ray photoelectron spectrum (XPS). It counts from the clean face's vacuum level, with the substrate's own lines held where they are on the clean face, as spectra are aligned in practice. A measured spectrum counts from the sample's Fermi level, and so lies several eV lower, so it's the distances between the lines here, the substrate's included, that compare with one. A shift is this line less the other, so that a positive one is a higher binding energy. Its initial-state part is the change in the depth of the shell's Kohn–Sham level without a hole, and its final-state part is the rest, which is negative where the hole is better screened. Satellites, multiplets and vibrations are left out.", "method": "Plane-wave PAW DFT in VASP 6.6.1, in r²SCAN, HSE06 and PBEsol, all on that one structure, with a cutoff of 450 eV, real-space projectors, Gaussian smearing of 0.05 eV, the Γ point, and the Coulomb kernel cut off across the vacuum. The PAW files are Al_GW, O, H, Si_GW and C. Each energy is the difference of two self-consistent total energies, with and without the hole (ΔSCF). The hole is spherical and has no spin, and the rest of the core is frozen. The runs have no spin. The electron leaves the slab. Our own classical correction turns the thin slab, with a hole in every cell, into a thick solid with one hole. It treats the hole as a charge in a layered dielectric (after Komsa and Pasquarello, Phys. Rev. Lett. 110, 095505, 2013), whose permittivity is the slab's own answer to a field in r²SCAN. With a hole the bands' fillings are held, with few or no empty bands, so VASP's warnings of too few bands and of their order are expected. The energy is minimised until a step gains under 3 meV, or for at most 16 steps (twice, if those still gain over 30), in PBEsol from the ground state's orbitals, and then in each other functional from the last one's. That aims at the state which grows out of the ground state, though where the hole pulls an empty level down, electrons can drift into it. Charges are Bader's, from critic2, and count the hole's own. They're only a rough guide to a shift, since a hole makes its atom's basin swell, and the border between two atoms of one element moves easily. So a species' gain of Bader electrons overstates what the hole draws from the slab, most of all where its atom is bonded to the surface. A bond here is a distance within about 0.4 Å of the sum of two covalent radii.", "scale": "The calculation gives only differences, so each functional is made to match one measured line of each element, which no shift depends on: Si 2p3/2 at 107.1 eV in SiH4 gas (our estimate from the 107.3 eV that Ozaki et al., 2016 give for Si 2p, which we take for the doublet's centre); O 1s at 539.9 eV in H2O gas (as given by Ozaki et al., 2016); C 1s at 290.84 eV in CH4 gas (as given by Wang and Chong, 2025); Al 2p3/2 at 72.7 eV from the Fermi level in aluminium (as given by Preobrajenski et al., 2021), with HSE06 made to match r²SCAN on AlCl3 gas instead. ", "known_errors": "Our lab check was on OH, water and small molecules on oxides, half of them on TiO₂. r²SCAN missed 14 measured shifts between two lines of one element in one sample by 0.30 eV on average, or 11% of their mean size (HSE06 by 0.31 eV and PBEsol by 0.29 eV), and by 1.1 at most, and had the right sign in 14 of the 14 of 0.2 eV or more. It missed 4 distances between lines of unlike elements by 0.34 eV on average, or 0.16% (HSE06 by 0.26 eV and PBEsol by 0.53 eV), and by 0.5 at most. That met our own marks. It had no case like this one, with such a species on this sort of substrate, so these values' errors may be larger. The scale of Al is set in a metallic crystal, and carries over to other materials less well. On such scales r²SCAN's binding energies of gases were off from measurements by -0.1 to +0.1 eV for Sn, -1.2 to -0.3 eV for Ti, -1.1 to -0.3 eV for Cr, +0.3 to +0.4 eV for Fe and +0.2 to +0.9 eV for Co (at most 0.3%), and no other element was tested. A distance between such a line and another element's has that error too, and shifts between like compounds should be surer. On the molecules by which we chose the PAW files, r²SCAN's shifts differed on average from those of all-electron PySCF, whose whole core relaxes, by 0.18 eV for Si (7%; 6 molecules; 0.11 eV in the final-state part alone), 0.03 eV for O (2%; 8 molecules; 0.05 eV in the final-state part alone), 0.05 eV for C (1%; 10 molecules; 0.03 eV in the final-state part alone) and 0.15 eV for Al (6%; 6 molecules; 0.09 eV in the final-state part alone). In tests on a few insulators and semiconductors, a line moved by 0.03 eV on average and 0.16 at most with the holes twice as far apart, at the same coverage (21 holes, in PBEsol); by 0.03 eV on average and 0.10 at most with a thicker slab (9 holes, in PBEsol); by 0.01 eV on average and 0.08 at most with a finer k-mesh (15 holes, in PBEsol); by 0.03 eV on average and 0.13 at most with a cutoff of 600 eV and exact projectors (9 holes, in r²SCAN). Between our thin slabs of one compound, the distance of the substrate's own lines from each other varies by up to about 0.4 eV (0.7 in SrTiO₃). No shift of a surface species from a free molecule was checked against measurements, and such a one also has the error of the face's vacuum level. The lines are for this coverage, and include the field of the species in the other cells. In three PBEsol tests outside metals, a quarter of the coverage moved a line by 0.14 to 0.37 eV, or 14 to 27% of the species' change to the vacuum level. A line also depends on its structure: bonds 0.02 Å shorter moved one molecule's Hf 4f by 0.22 eV.", "substrate": {"about": "Its own lines are of a hole on one atom near the clean slab's middle, which is only 4 Å under its outermost atoms, moved by their initial-state shifts to the mean of that element's atoms there.", "binding_energy_eV": {"Al 2p3/2": {"r²SCAN": 77.52, "HSE06": 77.42, "PBEsol": 77.28}, "O 1s": {"r²SCAN": 534.24, "HSE06": 534.16, "PBEsol": 534.34}}, "standard_deviation_of_those_atoms'_levels_in_r²SCAN_eV": {"Al": 0.13, "O": 0.04}, "electronic_permittivity_in_the_slab's_middle_in_r²SCAN": 3.1, "change_of_the_vacuum_level_from_the_clean_face's_in_r²SCAN_eV": -0.21}, "lines": [{"line": "Si 2p3/2", "atom": "Si1", "which_is": "Si in SiMe3(OEt) (which has no bond to the surface), bonded to O and 3 C", "atoms_like_it_with_itself": 1, "bond_lengths_ang": {"O": [1.67], "C": [1.85, 1.87, 1.87]}, "height_over_the_clean_face's_outermost_heavy_atom_ang": 3.6, "binding_energy_eV": {"r²SCAN": 105.72, "HSE06": 105.74, "PBEsol": 105.67}, "shifts": [{"from": "free SiMe3(OEt)'s Si bonded to O and 3 C", "eV": {"r²SCAN": -0.52, "HSE06": -0.53, "PBEsol": -0.56}, "initial-state_part_in_r²SCAN_eV": 0.23, "final-state_part_in_r²SCAN_eV": -0.75}], "in_r²SCAN": {"bader_charge_without_and_with_the_hole_e": [2.91, 2.21], "species'_gain_of_bader_electrons_with_the_hole": 0.06, "correction_for_the_hole's_images_already_included_eV": 2.73}}, {"line": "O 1s", "atom": "O2", "which_is": "O in SiMe3(OEt) (which has no bond to the surface), bonded to C and Si", "atoms_like_it_with_itself": 1, "bond_lengths_ang": {"C": [1.43], "Si": [1.67]}, "hydrogen_bonds": ["accepted from O, 1.93 Å from the H", "accepted from O, 2.20 Å from the H"], "height_over_the_clean_face's_outermost_heavy_atom_ang": 2.6, "binding_energy_eV": {"r²SCAN": 536.81, "HSE06": 536.77, "PBEsol": 536.89}, "shifts": [{"from": "the substrate's own line", "eV": {"r²SCAN": 2.57, "HSE06": 2.61, "PBEsol": 2.55}, "initial-state_part_in_r²SCAN_eV": 2.09, "final-state_part_in_r²SCAN_eV": 0.48}, {"from": "free SiMe3(OEt)'s O bonded to C and Si", "eV": {"r²SCAN": -0.53, "HSE06": -0.53, "PBEsol": -0.54}, "initial-state_part_in_r²SCAN_eV": 0.43, "final-state_part_in_r²SCAN_eV": -0.96}], "in_r²SCAN": {"bader_charge_without_and_with_the_hole_e": [-1.4, -0.8], "species'_gain_of_bader_electrons_with_the_hole": 0.08, "correction_for_the_hole's_images_already_included_eV": 2.64}}, {"line": "C 1s", "atom": "C3", "which_is": "C in SiMe3(OEt) (which has no bond to the surface), bonded to 2 H, O and C", "atoms_like_it_with_itself": 1, "bond_lengths_ang": {"H": [1.09, 1.1], "O": [1.43], "C": [1.52]}, "height_over_the_clean_face's_outermost_heavy_atom_ang": 3.0, "binding_energy_eV": {"r²SCAN": 291.26, "HSE06": 291.29, "PBEsol": 291.2}, "shifts": [{"from": "free SiMe3(OEt)'s C bonded to 2 H, O and C", "eV": {"r²SCAN": -0.78, "HSE06": -0.77, "PBEsol": -0.82}, "initial-state_part_in_r²SCAN_eV": 0.07, "final-state_part_in_r²SCAN_eV": -0.85}], "in_r²SCAN": {"bader_charge_without_and_with_the_hole_e": [0.52, -0.57], "species'_gain_of_bader_electrons_with_the_hole": 0.07, "correction_for_the_hole's_images_already_included_eV": 2.65}}, {"line": "C 1s", "atom": "C4", "which_is": "C in SiMe3(OEt) (which has no bond to the surface), bonded to 3 H and Si", "atoms_like_it_with_itself": 3, "bond_lengths_ang": {"H": [1.09, 1.09, 1.09], "Si": [1.87]}, "height_over_the_clean_face's_outermost_heavy_atom_ang": 3.2, "binding_energy_eV": {"r²SCAN": 288.98, "HSE06": 289.01, "PBEsol": 288.99}, "shifts": [{"from": "free SiMe3(OEt)'s C bonded to 3 H and Si", "eV": {"r²SCAN": -0.78, "HSE06": -0.78, "PBEsol": -0.82}, "initial-state_part_in_r²SCAN_eV": 0.06, "final-state_part_in_r²SCAN_eV": -0.84}], "in_r²SCAN": {"bader_charge_without_and_with_the_hole_e": [-0.75, -1.41], "species'_gain_of_bader_electrons_with_the_hole": 0.06, "range_of_the_like_atoms'_initial-state_shifts_from_this_one_eV": [-0.13, 0.19], "correction_for_the_hole's_images_already_included_eV": 2.68}}, {"line": "C 1s", "atom": "C5", "which_is": "C in SiMe3(OEt) (which has no bond to the surface), bonded to 3 H and C", "atoms_like_it_with_itself": 1, "bond_lengths_ang": {"H": [1.09, 1.09, 1.09], "C": [1.52]}, "height_over_the_clean_face's_outermost_heavy_atom_ang": 3.1, "binding_energy_eV": {"r²SCAN": 289.7, "HSE06": 289.71, "PBEsol": 289.67}, "shifts": [{"from": "free SiMe3(OEt)'s C bonded to 3 H and C", "eV": {"r²SCAN": -0.82, "HSE06": -0.81, "PBEsol": -0.87}, "initial-state_part_in_r²SCAN_eV": 0.14, "final-state_part_in_r²SCAN_eV": -0.96}], "in_r²SCAN": {"bader_charge_without_and_with_the_hole_e": [-0.03, -1.12], "species'_gain_of_bader_electrons_with_the_hole": 0.06, "correction_for_the_hole's_images_already_included_eV": 2.65}}], "agreement_of_the_functionals": {"shifts_whose_sign_they_agree_on": 6, "shifts_whose_sign_they_disagree_on": 0, "their_mean_span": "0.04 eV, or 4% of the shifts' mean size"}, "clean_face's_top_atoms'_binding_energies_in_r²SCAN_eV": ["O bonded to H and 2 Al, 0.0 Å deep: 535.89", "O bonded to 4 Al, 2.2 Å deep: 534.48"], "structure": {"about": "In Å, with z along the outward normal. The atoms with lines are numbered, and the rest of the species and the slab's nearest atoms follow.", "cell_ang": [[12.576, 0.0, 0.0], [-6.288, 10.891, 0.0], [0.0, 0.0, 23.0]], "atoms": ["Si1 0.00 0.00 0.00", "O2 -1.23 0.57 -0.97", "C3 -2.18 1.58 -0.59", "C4 1.59 0.91 -0.36", "C5 -1.56 2.96 -0.51", "C 0.19 -1.79 -0.46", "H 1.05 -2.24 0.03", "H -0.70 -2.38 -0.21", "H 0.33 -1.82 -1.54", "C -0.48 0.21 1.79", "H -1.42 -0.30 2.02", "H -0.59 1.26 2.08", "H 0.29 -0.22 2.43", "H 1.92 0.70 -1.39", "H 1.48 1.99 -0.25", "H 2.39 0.58 0.31", "H -0.82 3.02 0.29", "H -1.08 3.23 -1.46", "H -2.34 3.70 -0.29", "H -2.63 1.30 0.37", "H -2.96 1.55 -1.35", "H -0.82 1.23 -2.75", "H 0.26 -3.47 -2.79", "H 1.78 2.42 -2.74", "H -1.81 -0.62 -2.72", "H -2.74 4.06 -2.75", "H -3.14 1.67 -3.61", "H 1.33 0.12 -3.59", "O 0.59 -0.51 -3.60", "O -0.31 4.16 -3.59", "O -3.90 1.06 -3.60", "O -0.14 -3.17 -3.61", "H 3.88 -0.35 -2.79", "H 2.69 -2.25 -2.74", "O 1.63 2.16 -3.65", "O -1.05 1.51 -3.64", "O 3.46 -0.05 -3.60", "O -2.87 3.73 -3.64", "H -5.12 2.77 -2.79", "H -1.51 5.88 -2.78", "H 0.45 4.77 -3.57", "Al 0.99 -2.03 -4.50", "O 2.53 -2.51 -3.65", "O -1.97 -0.93 -3.62", "Al 0.09 2.63 -4.49"]}, "run_times": ["the ground state of a slab in VASP, in PBEsol and then r²SCAN and then HSE06, with its answer to a field (175 atoms): 1,953 s on 16 vCPUs (AMD EPYC).", "a core hole of a slab in VASP, in PBEsol and then r²SCAN and then HSE06, 5 runs (175 atoms): 977 to 1,658 s each on 16 vCPUs (AMD EPYC, Intel Xeon)."]}